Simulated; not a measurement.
{"formula": "Mn4SnO8", "space_group": "C2/m", "property": "effective masses", "method": {"name": "r²SCAN+U without spin–orbit coupling or phonons, as the bare bands' conductivity masses, averaged over each edge's carriers at 300 K", "program": "The DFT code and BoltzTraP2 26.3.1"}, "notes": ["A carrier's mass is the harmonic mean over directions.", "The distance to the next band is the least at one k-point, among the states within 0.1 eV of the edge.", "The masses are averaged over magnetic domains.", "The moments are held in their order, which a real crystal may have lost at 300 K. Another order, even of nearly the same energy, can halve or double a heavy mass.", "These masses can depend strongly on the U, and with the same U two codes differed by a quarter in one of our tests. Real carriers in such a crystal may hop as small polarons, which are left out.", "Coordinates of k are in the reciprocal axes of the conventional cell.", "The remaining notes are on the crystal's structure and ground state.", "In our tests on oxides, the gap in r²SCAN with a U missed measured ones by 0.5 eV on average, and was about as often too wide as too narrow.", "r²SCAN+U can choose the wrong magnetic order, or give one to a crystal that really has none."], "caution": "Some of these results are doubtful; see the notes after them.", "values": {"electron_mass_mₑ": 2.3, "electron_masses_by_direction_mₑ": {"along b": 1.0, "at 18° from [101]": 3.3, "at 14° from [10−1]": 24}, "electron_density_of_states_mass_mₑ": 3.3, "effective_density_of_conduction_states_at_300_K_per_cm3": 1.5e+20, "conduction_bottom_at": "zone-boundary point k = (0.5, 0.5, 0)", "distance_to_the_next_conduction_band_of_its_spin_eV": 0.92, "hole_mass_mₑ": 3.8, "hole_masses_by_direction_mₑ": {"along b": 2.8, "at 10° from the normal to the ab plane": 3.4, "at 10° from a": 7.9}, "hole_density_of_states_mass_mₑ": 4.3, "effective_density_of_valence_states_at_300_K_per_cm3": 2.3e+20, "valence_top_at": "zone-boundary point k = (0.5, 0.5, 0)", "distance_to_the_next_valence_band_of_its_spin_eV": 0.26}, "structure": {"cell": {"a": 10.165, "b": 5.627, "c": 5.558, "beta": 91.45}, "sites": [["Mn", "4g", 0, 0.2591, 0], ["Mn", "4i", 0.283, 0, 0.443], ["Sn", "2c", 0, 0, 0.5], ["O", "4i", -0.0836, 0, 0.1664], ["O", "4i", 0.5901, 0, 0.84], ["O", "8j", 0.1425, 0.233, 0.3773]], "relaxed_in": "r²SCAN+U (U = 1.7 eV on Mn)", "starting_structure": "a calculated one from the Alexandria database"}, "ground_state": {"method": "r²SCAN+U", "program": "dft", "energy_above_hull_meV_per_atom": 92, "magnetic_order": "antiferromagnetic"}, "notes_on_the_results": {"notes": ["The gap of these bands, 1.63 eV, is well under HSE06's, 3.04, but HSE06 can overstate the gaps of such compounds, so either may be the nearer.", "The remaining notes are on the crystal's structure and ground state.", "The crystal's relaxation moved far from the starting structure.", "In its magnetic order, a distortion strains the crystal by up to 0.2%, which is averaged out in the structure that is given."], "on_the_method": {"known_error": "We have no test on magnets or on bands as narrow as its holes', whose masses depend strongly on the functional and the U, and whose real carriers often hop as small polarons."}}, "run_times": {"this_property": ["r²SCAN+U single point with band energies, 5 runs (13 atoms, 288 k-points, spin-polarised): from 41 s (bands at 261 k-points) to 60 s (bands at 320 k-points) on 16 vCPUs (AMD EPYC), summing to 4.2 min.", "BoltzTraP2, band interpolation and Boltzmann transport (13 atoms, 8 bands, 692 irreducible k-points): 13 s on 4 vCPUs (AMD EPYC).", "Together these used 68 vCPU-minutes."]}}